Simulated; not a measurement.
{"formula": "Li3Au3In2", "space_group": "R3m", "property": "plasma frequency and Fermi velocity", "method": {"name": "r²SCAN", "program": "The DFT code and BoltzTraP2 26.3.1", "known_error": "In our tests on 28 metals, its plasma frequencies missed the measured ones by 13% in the median and were mostly too high, most of all in the magnets Fe and FeSn, at 1.7 and 2.6 times the measured."}, "notes": ["BoltzTraP2 interpolated the bands from 396 irreducible k-points. The sums over the Fermi surface are at 300 K, without spin–orbit coupling. The plasma frequency is Drude's, unscreened. All electrons are taken to have one mean free path λ, which isn't calculated. Correlations that make electrons heavier are left out."], "values": {"plasma_frequency_eV": 6.44, "rms_fermi_velocity_1e5_m_per_s": 10.2, "resistivity_times_mean_free_path_1e-16_ohm_m2": 12.6, "lowest_plasma_frequency_eV": 5.61, "highest_plasma_frequency_eV": 6.82, "resistivity_times_mean_free_path_along_best_axis_1e-16_ohm_m2": 11.4, "resistivity_times_mean_free_path_along_worst_axis_1e-16_ohm_m2": 15.9}, "structure": {"cell": {"a": 4.606, "c": 22.724}, "sites": [["Li", "3a", 0, 0, 0], ["Li", "3a", 0, 0, 0.1296], ["Li", "3a", 0, 0, 0.5067], ["Au", "3a", 0, 0, 0.3842], ["Au", "3a", 0, 0, 0.6281], ["Au", "3a", 0, 0, 0.8727], ["In", "3a", 0, 0, 0.2564], ["In", "3a", 0, 0, 0.751]], "relaxed_in": "r²SCAN", "starting_structure": "a calculated one from the Alexandria database"}, "ground_state": {"method": "r²SCAN", "program": "dft", "energy_above_hull_meV_per_atom": 11, "magnetic_order": "none"}, "notes_on_the_results": {"notes": ["The plasma frequency is 6.82 eV in the ab plane and 5.61 along c, with a root mean square of 6.44. On their own k-mesh, these sums have 0.26 states per eV and atom at the Fermi level.", "The resistivity times λ is 11.4 × 10⁻¹⁶ Ω m² in the ab plane and 15.9 along c, with a harmonic mean of 12.6."]}, "run_times": {"this_property": ["r²SCAN single point with band energies, 2 runs (8 atoms, 392 k-points): 25 s (bands at 58 k-points) and 37 s (bands at 144 k-points) on 4 vCPUs (Intel Xeon).", "r²SCAN single point with band energies, 3 runs (8 atoms, 392 k-points): from 19 s (bands at 396 k-points) to 28 s (bands at 320 k-points) on 16 vCPUs (Intel Xeon), summing to 74 s.", "BoltzTraP2, band interpolation and Boltzmann transport, 3 runs (8 atoms, 5 bands): from 9 s (58 irreducible k-points) to 10 s (396 irreducible k-points) on 4 vCPUs (AMD EPYC), summing to 28 s.", "Together these used 26 vCPU-minutes."]}}